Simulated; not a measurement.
{"formula": "Sr2Si5N8", "space_group": "Pmn2_1", "property": "the gap in a hybrid made for molecules, with unscreened exchange at long range", "method": {"name": "a long-range corrected hybrid, starting from the crystal as relaxed in r²SCAN", "program": "dft", "settings": {"hybrid": "LC-wPBE"}, "run_in": "LC-ωPBE", "as_run": ["The DFT code calculated the crystal as relaxed in r²SCAN, with no atom moved, in LC-ωPBE, which has no exact exchange at short range and 100% at long range, on PBE."], "in_general": "CAM-B3LYP (Yanai et al., 2004) and LC-ωPBE (Vydrov and Scuseria, 2006) lack a crystal's screening. Spin–orbit coupling and zero-point motion are left out. Allowing for those, in our tests CAM-B3LYP's gaps were 1 to 3 eV too wide in semiconductors and main-group oxides, and LC-ωPBE's 4 to 5, reaching 5 and 7 with partly filled d shells. CAM-B3LYP was within about 1 eV in alkali halides and alkaline-earth fluorides. The DFT code gives the levels and the moments. Our own scripts find the band edges, taking levels between the k-mesh's points from a like hybrid of shorter range."}, "notes": ["The DFT code calculated the crystal as relaxed in r²SCAN, with no atom moved, in LC-ωPBE, which has no exact exchange at short range and 100% at long range, on PBE."], "structure": {"cell": {"a": 5.707, "b": 6.834, "c": 9.331}, "sites": [["Sr", "2a", 0, 0.117, 0], ["Sr", "2a", 0, 0.1285, 0.3682], ["Si", "2a", 0, 0.5801, 0.9071], ["Si", "2a", 0, 0.5982, 0.4663], ["Si", "2a", 0, 0.9453, 0.6907], ["Si", "4b", 0.2482, 0.6672, 0.1854], ["N", "2a", 0, 0.414, 0.5951], ["N", "2a", 0, 0.5746, 0.0965], ["N", "2a", 0, 0.8093, 0.8462], ["N", "2a", 0, 0.8255, 0.5299], ["N", "4b", 0.2473, 0.0872, 0.6964], ["N", "4b", 0.2494, 0.5559, 0.3573]], "relaxed_in": "r²SCAN", "starting_structure": "a calculated one from the Materials Project"}, "values": {"band_gap_by_LC-ωPBE_in_eV": 9.69}, "notes_on_the_results": {"notes": ["Band gap (LC-ωPBE): 9.69 eV, indirect, from a point near k = (0, 0.2, 0) to Γ. At their nearest, the two edges' k-points lie 0.18 Å⁻¹ apart. The least direct gap is 9.76 eV, at Γ. r²SCAN's own gap is 3.73 eV, from a point near k = (0, 0.2, 0) to the zone-boundary point k = (0, 0.5, 0), and its least direct gap is 3.76 eV. Here k is in the reciprocal axes of the conventional cell."]}, "run_times": {"this_calculation": ["LC-ωPBE single point (30 atoms, 18 k-points): 54 s on 16 vCPUs (AMD EPYC).", "The DFT code, double-range-separated hybrid single point with band energies (30 atoms, 18 k-points, bands at 8 k-points): 2.0 min on 16 vCPUs (AMD EPYC).", "Together these used 47 vCPU-minutes."]}}